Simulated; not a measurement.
{"formula": "Ca2Mg3Zn4", "space_group": "C2/m", "property": "electric field gradients and quadrupole couplings", "method": {"name": "r²SCAN", "program": "dft", "known_error": "In our tests on 74 crystals, 83 quadrupole couplings of various elements lay typically 10% from the measured ones, and within 25% four times in five, though small ones can be far off."}, "notes": ["The gradients are for atoms at rest. Vzz is the tensor's principal value of largest size. A coupling is the size of eQVzz/h, for the isotope's tabulated quadrupole moment Q (Stone, IAEA, INDC(NDS)-0833, 2021). A site's number counts its element's sites in the structure's order."], "caution": "Some of these results are doubtful; see the notes after them.", "structure": {"cell": {"a": 15.922, "b": 4.409, "c": 5.764, "beta": 102.27}, "sites": [["Ca", "4i", 0.3343, 0, 0.9331], ["Mg", "2a", 0, 0, 0], ["Mg", "4i", 0.1059, 0, 0.5569], ["Zn", "4i", 0.2657, 0, 0.3979], ["Zn", "4i", 0.492, 0, 0.7053]], "relaxed_in": "r²SCAN", "starting_structure": "a calculated one from the Alexandria database"}, "values": {"sites": {"Ca": {"Vzz_1e21_V_per_m2": -0.58, "asymmetry": 0.52, "isotope": "43Ca", "quadrupole_coupling_size_MHz": 0.574, "highest_NQR_line_MHz": 0.12}, "Mg1": {"Vzz_1e21_V_per_m2": 1.17, "asymmetry": 0.64, "isotope": "25Mg", "quadrupole_coupling_size_MHz": 5.63, "highest_NQR_line_MHz": 1.58}, "Mg2": {"Vzz_1e21_V_per_m2": 0.25, "asymmetry": 0.61, "isotope": "25Mg", "quadrupole_coupling_size_MHz": 1.18, "highest_NQR_line_MHz": 0.334}, "Zn1": {"Vzz_1e21_V_per_m2": -4.37, "asymmetry": 0.87, "Vzz_axis": "along b", "isotope": "67Zn", "quadrupole_coupling_size_MHz": 12.9, "highest_NQR_line_MHz": 3.48}, "Zn2": {"Vzz_1e21_V_per_m2": 3.41, "asymmetry": 0.1, "Vzz_axis": "at 87° to its shortest bond (to Zn)", "isotope": "67Zn", "quadrupole_coupling_size_MHz": 10.1, "highest_NQR_line_MHz": 3.01}}}, "ground_state": {"method": "r²SCAN", "program": "dft", "energy_above_hull_meV_per_atom": 79, "magnetic_order": "none"}, "notes_on_the_results": {"notes": ["At Ca, Mg1 and Mg2, a coarser mesh of k-points may change the gradient by up to a quarter, or by 0.04 × 10²¹ V/m² where it is small.", "Where the asymmetry is near 1, Vzz's sign and axis say little."]}, "run_times": {"this_property": ["r²SCAN single point with electric field gradients, 2 runs (9 atoms): 28 s (972 k-points) and 59 s (2,240 k-points) on 16 vCPUs (Intel Xeon)."]}}